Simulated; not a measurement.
{"formula": "NaCuHg2F8", "space_group": "Cmmm", "property": "refractive index and optical absorption", "method": {"name": "r²SCAN by independent particles, moved to HSE06's gap, without excitons, local fields, phonons or spin–orbit coupling", "program": "dft", "known_error": "We have no test on magnets, and in our tests on 54 other crystals with direct gaps over 1.2 eV, it missed the refractive index measured below the gap by 3% on average."}, "notes": ["Spin–orbit coupling, which is left out, narrows the band gap by an estimated 0.08 eV, and may move the onsets by as much.", "The onsets share the error of HSE06's gap. In our tests on 44 magnetic insulators of 3d metals, HSE06 missed the measured gap, mostly an edge of absorption, by 0.7 eV on average, and was usually too wide.", "The remaining notes are on the crystal's structure and ground state.", "r²SCAN can choose the wrong magnetic order, or give one to a crystal that really has none."], "caution": "Some of these results are doubtful; see the notes after them.", "structure": {"cell": {"a": 7.057, "b": 7.09, "c": 6.921}, "sites": [["Na", "2a", 0, 0, 0], ["Cu", "2d", 0, 0, 0.5], ["Hg", "4l", 0, 0.5, 0.2552], ["F", "4i", 0, 0.3044, 0], ["F", "4j", 0, 0.2706, 0.5], ["F", "8o", 0.1805, 0, 0.2968]], "relaxed_in": "r²SCAN", "starting_structure": "a calculated one from the Alexandria database"}, "values": {"refractive_index_at_long_wavelengths": 1.81, "electronic_permittivity": 3.28, "refractive_index_at_589_nm": 1.99, "refractive_index_at_589_nm_by_polarisation": {"along a": 2.06, "along b": 2.01, "along c": 1.89}, "birefringence_at_long_wavelengths": 0.087, "birefringence_at_589_nm": 0.163, "abbe_number": null, "onset_of_direct_absorption_at_1_per_μm_eV": 2.62, "onset_above_band_gap_eV": 0.04, "onset_of_direct_absorption_at_10_per_μm_eV": 2.78, "direct_absorption_at_589_nm_per_μm": 0, "efficiency_of_an_ideal_solar_cell_0.5_μm_thick_by_direct_absorption_percent": 10.1}, "ground_state": {"method": "r²SCAN", "program": "dft", "energy_above_hull_meV_per_atom": 33, "magnetic_order": "antiferromagnetic"}, "notes_on_the_results": {"notes": ["Every transition is moved up by 1.35 eV, which makes the least direct gap 2.60 eV, as in HSE06. That is also its band gap, to within 0.02 eV.", "The transition across r²SCAN's least direct gap is forbidden or nearly so: its Kane energy 2|p|²/m is under 0.01 eV. No transition at that point up to 3.0 eV higher has a mean Kane energy of 1 eV.", "Some polarisation reaches 1 per μm at 2.61 eV, and at 2.71 eV all of them do, a spread of 0.10 eV. By axis, it is first reached at 2.71 eV along a, 2.61 eV along b and 2.62 eV along c.", "Up to 10 eV, the mean ε₂, smoothed by 0.1 eV, has peaks of 4.7 at 3.1 eV, 1.2 at 4.8 eV and 1.7 at 6.7 eV.", "The mean index rises by 0.3087 from 656 to 486 nm, for an Abbe number of 3.2, which doesn't count, since the crystal absorbs at or near those wavelengths.", "Sunlight (AM1.5G) offers 5.2 mA/cm² above the band gap of 2.59 eV, of which a film 500 nm thick on a mirror, with no reflection at its front, absorbs 4.8. With only the radiative loss of a perfect absorber with that gap, a film's efficiency would be 10.1%. That is as uncertain as the absorption near the edge.", "The shift exceeds the gap that it corrects, so the strength of the absorption near the edge is uncertain. Where that absorption is strong, the index is uncertain too, even at long wavelengths. In a magnet one shift for all transitions is crude, and those within an ion's own shell, which colour many such crystals, are missing. If p, d or f levels of Hg form a band edge, spin–orbit coupling mixes them, which can brighten a weak or forbidden transition, though not one that parity forbids, and can shrink the spread between polarisations.", "The order of its spins splits polarisations that the given structure makes alike, so the spread of the onsets is unsure, and the birefringence may owe something to that order.", "The remaining notes are on the crystal's structure and ground state.", "Without a U, the gap in r²SCAN of a compound with moments on an open d shell can be several times too narrow."]}, "run_times": {"this_property": ["HSE06 single point with band energies (24 atoms, 24 k-points, bands at 5 k-points, spin-polarised): 62 s on 16 vCPUs (AMD EPYC).", "r²SCAN single point with independent-particle optics (24 atoms, 128 k-points, 198 bands, k·p interpolation between the k-points, spin-polarised): 2.5 min on 16 vCPUs (Intel Xeon).", "r²SCAN single point with independent-particle optics (24 atoms, 128 k-points, 1 k-point for the optics, 32 empty bands, spin-polarised): 19 s on 16 vCPUs (AMD EPYC).", "Together these used 61 vCPU-minutes."]}}